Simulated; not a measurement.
{"material": "LaYO₃/Ba₀.₅Pb₀.₅ZrO₃ on LaYO₃(001)", "family": "junctions of perovskite oxides", "design": {"substrate": "LaYO3", "face": "001", "first": "LaYO3", "second": "Ba0.5Pb0.5ZrO3"}, "junction": "LaYO₃/Ba₀.₅Pb₀.₅ZrO₃ on LaYO₃(001)", "structure": "perovskite", "substrate": "LaYO₃", "face": "(001)", "method": {"program": "dft", "version": "0.2.0 for most permittivities and relaxations of superlattices", "settings": "PAW at 520 eV. Each layer is relaxed in r²SCAN as a strained bulk crystal. Its band edges are those of a dielectric-dependent hybrid, which is PBE0 with its share of exact exchange set once to the inverse of the layer's electronic permittivity in r²SCAN. r²SCAN adds the shifts from a finer k-mesh and from spin–orbit coupling. The potentials at the atoms of an r²SCAN superlattice line up the two layers, whose middles are held while the interfaces relax, and the barriers are the mean of its two interfaces'."}, "check_against_measurements": {"summary": "The barrier for holes was compared with five measured junctions (Schafranek et al., 2011; Treske et al., 2015; Baniecki et al., 2017; Kim et al., 2019; Hoffmann et al., 2026), which are too few for a verdict. Two of the five are photoemission values that their authors think 0.3 and 0.4 eV too small, and two more junctions were left out since laboratories disagree. Its mean error was 0.58 eV in a value, more than the measured values' mean size of 0.34 eV, and 0.43 eV in a change between two junctions, which beats predicting no change (0.73 eV) only through one of the five. Two barriers calculated as 1.1 eV were measured as 0.16 and 0.30 eV, and one calculated as −0.54 eV as 0.15 eV. HSE06, which hadn't been chosen beforehand, did better on the same five, with 0.37 eV in a value and 0.16 eV in a change. The barrier for electrons did worse than predicting no change, with a mean error of 1.2 eV on six junctions, whose values were derived from valence offsets and gaps, or from tunnelling fits that their authors call underestimates (Kim et al., 2017 and 2019; Cho et al., 2021). Alloys and the gaps are unchecked.", "properties": {"barrier for holes": {"bar": "missed, with too few cases, an error in a change of 0.43 eV, against a bar of 0.35 and 0.73 for predicting no change, and an error in a value of 0.58 eV, against a bar of 0.17", "least_change_taken_as_resolved": "0.75 eV"}}, "failed": {"barrier for electrons": "an error in a change of 0.83 eV, against a bar of 0.13 and 0.27 for predicting no change"}}, "warnings": "An alloy is one small ordered cell, the interfaces are undoped, and the atoms don't vibrate. Whether a layer could be grown, or would relax its strain, separate or take another structure, is untested. Each bulk layer keeps a centre of inversion, so a ferroelectric is calculated unpolarised. The superlattice's free planes can polarise. In five junctions with a titanate, barring their moves in the plane changed the r²SCAN line-up by up to 0.05 eV. Relaxed in the DFT code's r²SCAN, eleven alloys' lattice constants lay from 0.1% below to 0.8% above the interpolated ones, so an alloy's strains can be out by that much. Two B cations in equal amounts are in rock-salt order, whose gap may be far from a random alloy's. The layers share an AO plane at one interface and a BO₂ plane at the other, and the barriers are the mean of the two. Those planes leave no charge even where the cations' valences differ, so any electron gas is left out.", "definitions": "The barrier for electrons is the second layer's conduction edge less the first's, and that for holes is the first's valence edge less the second's. Of the four methods, the last is the result, and the only one that the check against measurements speaks of. The substrate only sets the lattice in the plane. Strain is positive under tension, against a lattice that in an alloy is interpolated linearly between calculated ones.", "barriers_from_the_first_layer_into_the_second_eV": {"r²SCAN": {"electrons": -1.289, "holes": -0.001}, "HSE06": {"electrons": -1.601, "holes": -0.232}, "dielectric-dependent hybrid": {"electrons": -1.727, "holes": -0.411}, "that hybrid with spin–orbit coupling": {"electrons": -1.88, "holes": -0.405}}, "calculated_alignment": "straddling (type I)", "layers": [{"material": "LaYO₃", "is_an_ordered_model_of_an_alloy": false, "strains_along_the_cell_vectors_in_the_plane_percent": [0.0, 0.0], "principal_strains_in_the_plane_percent": [0.0, 0.0], "strain_along_the_growth_percent": 0.22, "mean_bonds_A": {"Y–O": 2.265}, "mean_B_O_B_angles_degrees": {"in the plane": 140.8, "across the plane": 136.4}, "electronic_permittivity_r2scan": 4.25, "share_of_exact_exchange": 0.235, "orbitals_of_the_edges_r2scan": {"valence": {"O 2p": 0.931, "Y 4p": 0.007, "Y 4d": 0.006, "La 5p": 0.025, "La 5d": 0.017, "La 4f": 0.008}, "conduction": {"O 2p": 0.02, "Y 4d": 0.371, "La 5d": 0.129, "La 4f": 0.479}}, "gap_eV": {"r²SCAN": 4.931, "HSE06": 6.247, "dielectric-dependent hybrid": 6.854, "that hybrid with spin–orbit coupling": 6.857}, "structure_before_relaxing_A": {"symbols": ["O", "O", "O", "O", "O", "O", "O", "O", "O", "O", "O", "O", "Y", "Y", "Y", "Y", "La", "La", "La", "La"], "cell": [[6.0, 0.0, 0.0], [0.0, 6.0, 0.0], [0.0, 0.0, 8.486]], "positions": [[1.35, 1.65, -0.212132], [4.35, 1.35, 0.212132], [1.65, 4.65, -0.212132], [4.65, 4.35, 0.212132], [0.300025, 0.0, 2.1215], [2.699975, 3.0, 2.1215], [1.35, 1.65, 4.455132], [4.35, 1.35, 4.030868], [1.65, 4.65, 4.455132], [4.65, 4.35, 4.030868], [-0.300025, 0.0, 6.3645], [3.300025, 3.0, 6.3645], [0.0, 0.0, 0.0], [3.0, 3.0, 0.0], [0.0, 0.0, 4.243], [3.0, 3.0, 4.243], [3.0, 0.0, 2.1215], [0.0, 3.0, 2.1215], [3.0, 0.0, 6.3645], [0.0, 3.0, 6.3645]]}, "structure_after_relaxing_A": {"symbols": ["O", "O", "O", "O", "O", "O", "O", "O", "O", "O", "O", "O", "Y", "Y", "Y", "Y", "La", "La", "La", "La"], "cell": [[6.0, 0.0, 0.0], [0.0, 6.0, 0.0], [0.0, 0.0, 8.504661]], "positions": [[1.162047, 1.843733, 7.923066], [4.162047, 1.156267, 0.581595], [1.837953, 4.843733, 7.923066], [4.837953, 4.156267, 0.581595], [0.774697, 0.35111, 2.126165], [2.225303, 3.35111, 2.126165], [1.162047, 1.843733, 4.833925], [4.162047, 1.156267, 3.670736], [1.837953, 4.843733, 4.833925], [4.837953, 4.156267, 3.670736], [5.225303, -0.35111, 6.378496], [3.774697, 2.64889, 6.378496], [-0.0, 0.0, -0.0], [3.0, 3.0, -0.0], [0.0, -0.0, 4.25233], [3.0, 3.0, 4.25233], [3.077594, -0.268377, 2.126165], [-0.077594, 2.731623, 2.126165], [2.922406, 0.268377, 6.378496], [0.077594, 3.268377, 6.378496]]}}, {"material": "Ba₀.₅Pb₀.₅ZrO₃", "is_an_ordered_model_of_an_alloy": true, "strains_along_the_cell_vectors_in_the_plane_percent": [1.76, 1.76], "principal_strains_in_the_plane_percent": [1.76, 1.76], "strain_along_the_growth_percent": -0.44, "mean_bonds_A": {"Zr–O": 2.118}, "mean_B_O_B_angles_degrees": {"in the plane": 168.5, "across the plane": 167.8}, "electronic_permittivity_r2scan": 5.06, "share_of_exact_exchange": 0.198, "orbitals_of_the_edges_r2scan": {"valence": {"O 2p": 0.794, "Pb 6s": 0.18, "Pb 6p": 0.023}, "conduction": {"O 2p": 0.014, "Zr 4d": 0.962, "Pb 6p": 0.02}}, "gap_eV": {"r²SCAN": 3.642, "HSE06": 4.413, "dielectric-dependent hybrid": 4.716, "that hybrid with spin–orbit coupling": 4.571}, "structure_before_relaxing_A": {"symbols": ["O", "O", "O", "O", "O", "O", "O", "O", "O", "O", "O", "O", "Zr", "Zr", "Zr", "Zr", "Ba", "Pb", "Ba", "Pb"], "cell": [[6.0, 0.0, 0.0], [0.0, 6.0, 0.0], [0.0, 0.0, 8.251971]], "positions": [[1.35, 1.65, -0.20628], [4.35, 1.35, 0.20628], [1.65, 4.65, -0.20628], [4.65, 4.35, 0.20628], [0.300029, 0.0, 2.062993], [2.699971, 3.0, 2.062993], [1.35, 1.65, 4.332265], [4.35, 1.35, 3.919706], [1.65, 4.65, 4.332265], [4.65, 4.35, 3.919706], [-0.300029, 0.0, 6.188978], [3.300029, 3.0, 6.188978], [0.0, 0.0, 0.0], [3.0, 3.0, 0.0], [0.0, 0.0, 4.125986], [3.0, 3.0, 4.125986], [3.0, 0.0, 2.062993], [0.0, 3.0, 2.062993], [3.0, 0.0, 6.188978], [0.0, 3.0, 6.188978]]}, "structure_after_relaxing_A": {"symbols": ["O", "O", "O", "O", "O", "O", "O", "O", "O", "O", "O", "O", "Zr", "Zr", "Zr", "Zr", "Ba", "Pb", "Ba", "Pb"], "cell": [[6.0, 0.0, 0.0], [0.0, 6.0, 0.0], [0.0, 0.0, 8.302589]], "positions": [[1.442156, 1.551881, 8.021815], [4.423701, 1.419973, 0.078556], [1.576299, 4.580027, 8.224033], [4.557844, 4.448119, 0.280774], [0.219405, -0.05269, 2.075647], [2.80803, 2.894235, 2.075647], [1.442156, 1.551881, 4.432068], [4.423701, 1.419973, 4.072739], [1.576299, 4.580027, 4.229851], [4.557844, 4.448119, 3.870521], [5.780595, 0.05269, 6.226942], [3.19197, 3.105765, 6.226942], [-0.0, -0.0, -0.0], [3.0, 3.0, -0.0], [-0.0, -0.0, 4.151295], [3.0, 3.0, 4.151295], [2.99175, 0.026986, 2.075647], [-0.139296, 3.324822, 2.075647], [3.00825, -0.026986, 6.226942], [0.139296, 2.675178, 6.226942]]}}], "superlattice": {"thicknesses_A": {"Ba₀.₅Pb₀.₅ZrO₃": 22.8, "LaYO₃": 27.6}, "atoms_held": [1, 3, 6, 8, 11, 14, 17, 20, 23, 26, 29, 31, 34, 36, 39, 42, 45, 48, 51, 53, 56, 59, 63, 66, 70, 73, 76, 79, 82, 85, 89, 92, 95, 98, 102, 105, 108, 111, 115, 118], "structure_before_relaxing_A": {"symbols": ["O", "O", "O", "O", "O", "O", "O", "O", "O", "O", "O", "O", "O", "O", "O", "O", "O", "O", "O", "O", "O", "O", "O", "O", "O", "O", "O", "O", "O", "O", "O", "O", "O", "Zr", "Zr", "Zr", "Zr", "Zr", "Zr", "Zr", "Zr", "Zr", "Zr", "Zr", "Ba", "Ba", "Ba", "Pb", "Pb", "Pb", "Ba", "Ba", "Pb", "Pb", "Pb", "O", "O", "O", "O", "O", "O", "O", "O", "O", "O", "O", "O", "O", "O", "O", "O", "O", "O", "O", "O", "O", "O", "O", "O", "O", "O", "O", "O", "O", "O", "O", "O", "O", "O", "O", "O", "O", "O", "O", "Y", "Y", "Y", "Y", "Y", "Y", "Y", "Y", "Y", "Y", "Y", "Y", "Y", "La", "La", "La", "La", "La", "La", "La", "La", "La", "La", "La", "La", "La"], "cell": [[6.0, 0.0, 0.0], [0.0, 6.0, 0.0], [0.0, 0.0, 50.472268]], "positions": [[1.442156, 1.551881, 50.191494], [1.442156, 1.551881, 8.021815], [1.442156, 1.551881, 16.324404], [4.423701, 1.419973, 8.381145], [4.423701, 1.419973, 16.683734], [1.576299, 4.580027, 50.393712], [1.576299, 4.580027, 8.224033], [1.576299, 4.580027, 16.526622], [4.557844, 4.448119, 8.583363], [4.557844, 4.448119, 16.885952], [0.219405, 5.94731, 2.075647], [0.219405, 5.94731, 10.378236], [0.219405, 5.94731, 18.680825], [2.80803, 2.894235, 2.075647], [2.80803, 2.894235, 10.378236], [2.80803, 2.894235, 18.680825], [1.442156, 1.551881, 4.432068], [1.442156, 1.551881, 12.734657], [1.442156, 1.551881, 21.037246], [4.423701, 1.419973, 4.072739], [4.423701, 1.419973, 12.375328], [4.423701, 1.419973, 20.677917], [1.576299, 4.580027, 4.229851], [1.576299, 4.580027, 12.53244], [1.576299, 4.580027, 20.835029], [4.557844, 4.448119, 3.870521], [4.557844, 4.448119, 12.17311], [4.557844, 4.448119, 20.475699], [5.780595, 0.05269, 6.226942], [5.780595, 0.05269, 14.529531], [3.19197, 3.105765, 6.226942], [3.19197, 3.105765, 14.529531], [3.19197, 3.105765, 22.83212], [0.0, 0.0, -0.0], [0.0, 0.0, 8.302589], [0.0, 0.0, 16.605178], [3.0, 3.0, 8.302589], [3.0, 3.0, 16.605178], [0.0, 0.0, 4.151295], [0.0, 0.0, 12.453884], [0.0, 0.0, 20.756473], [3.0, 3.0, 4.151295], [3.0, 3.0, 12.453884], [3.0, 3.0, 20.756473], [2.99175, 0.026986, 2.075647], [2.99175, 0.026986, 10.378236], [2.99175, 0.026986, 18.680825], [5.860704, 3.324822, 2.075647], [5.860704, 3.324822, 10.378236], [5.860704, 3.324822, 18.680825], [3.00825, 5.973014, 6.226942], [3.00825, 5.973014, 14.529531], [0.139296, 2.675178, 6.226942], [0.139296, 2.675178, 14.529531], [0.139296, 2.675178, 22.83212], [1.162047, 1.843733, 24.37669], [1.162047, 1.843733, 32.881351], [1.162047, 1.843733, 41.386012], [4.162047, 1.156267, 25.53988], [4.162047, 1.156267, 34.044541], [4.162047, 1.156267, 42.549202], [4.162047, 1.156267, 0.581595], [1.837953, 4.843733, 24.37669], [1.837953, 4.843733, 32.881351], [1.837953, 4.843733, 41.386012], [4.837953, 4.156267, 25.53988], [4.837953, 4.156267, 34.044541], [4.837953, 4.156267, 42.549202], [4.837953, 4.156267, 0.581595], [0.774697, 0.35111, 27.08445], [0.774697, 0.35111, 35.589111], [0.774697, 0.35111, 44.093772], [2.225303, 3.35111, 27.08445], [2.225303, 3.35111, 35.589111], [2.225303, 3.35111, 44.093772], [1.162047, 1.843733, 29.79221], [1.162047, 1.843733, 38.296871], [1.162047, 1.843733, 46.801532], [4.162047, 1.156267, 28.629021], [4.162047, 1.156267, 37.133682], [4.162047, 1.156267, 45.638343], [1.837953, 4.843733, 29.79221], [1.837953, 4.843733, 38.296871], [1.837953, 4.843733, 46.801532], [4.837953, 4.156267, 28.629021], [4.837953, 4.156267, 37.133682], [4.837953, 4.156267, 45.638343], [5.225303, 5.64889, 22.83212], [5.225303, 5.64889, 31.336781], [5.225303, 5.64889, 39.841442], [5.225303, 5.64889, 48.346103], [3.774697, 2.64889, 31.336781], [3.774697, 2.64889, 39.841442], [3.774697, 2.64889, 48.346103], [0.0, 0.0, 24.958285], [0.0, 0.0, 33.462946], [0.0, 0.0, 41.967607], [3.0, 3.0, 24.958285], [3.0, 3.0, 33.462946], [3.0, 3.0, 41.967607], [3.0, 3.0, 0.0], [0.0, 0.0, 29.210615], [0.0, 0.0, 37.715276], [0.0, 0.0, 46.219937], [3.0, 3.0, 29.210615], [3.0, 3.0, 37.715276], [3.0, 3.0, 46.219937], [3.077594, 5.731623, 27.08445], [3.077594, 5.731623, 35.589111], [3.077594, 5.731623, 44.093772], [5.922406, 2.731623, 27.08445], [5.922406, 2.731623, 35.589111], [5.922406, 2.731623, 44.093772], [2.922406, 0.268377, 22.83212], [2.922406, 0.268377, 31.336781], [2.922406, 0.268377, 39.841442], [2.922406, 0.268377, 48.346103], [0.077594, 3.268377, 31.336781], [0.077594, 3.268377, 39.841442], [0.077594, 3.268377, 48.346103]]}, "structure_after_relaxing_A": {"symbols": ["O", "O", "O", "O", "O", "O", "O", "O", "O", "O", "O", "O", "O", "O", "O", "O", "O", "O", "O", "O", "O", "O", "O", "O", "O", "O", "O", "O", "O", "O", "O", "O", "O", "Zr", "Zr", "Zr", "Zr", "Zr", "Zr", "Zr", "Zr", "Zr", "Zr", "Zr", "Ba", "Ba", "Ba", "Pb", "Pb", "Pb", "Ba", "Ba", "Pb", "Pb", "Pb", "O", "O", "O", "O", "O", "O", "O", "O", "O", "O", "O", "O", "O", "O", "O", "O", "O", "O", "O", "O", "O", "O", "O", "O", "O", "O", "O", "O", "O", "O", "O", "O", "O", "O", "O", "O", "O", "O", "O", "Y", "Y", "Y", "Y", "Y", "Y", "Y", "Y", "Y", "Y", "Y", "Y", "Y", "La", "La", "La", "La", "La", "La", "La", "La", "La", "La", "La", "La", "La"], "cell": [[6.0, 0.0, 0.0], [0.0, 6.0, 0.0], [0.0, 0.0, 50.472268]], "positions": [[1.247172, 1.602333, 49.923206], [1.442156, 1.551881, 8.021815], [1.456091, 1.526772, 16.337396], [4.423701, 1.419973, 8.381145], [4.435176, 1.437922, 16.720928], [1.714203, 4.755902, 49.920507], [1.576299, 4.580027, 8.224033], [1.536117, 4.544463, 16.473561], [4.557844, 4.448119, 8.583363], [4.529409, 4.465481, 16.872713], [0.266929, 5.794512, 2.041609], [0.219405, 5.94731, 10.378236], [0.283489, 5.844931, 18.692284], [2.614765, 3.057209, 2.113733], [2.80803, 2.894235, 10.378236], [2.711478, 2.96537, 18.692104], [1.49935, 1.440914, 4.351411], [1.442156, 1.551881, 12.734657], [1.448918, 1.566586, 21.109952], [4.409017, 1.405474, 4.059899], [4.423701, 1.419973, 12.375328], [4.399025, 1.359293, 20.511918], [1.425832, 4.443923, 4.306186], [1.576299, 4.580027, 12.53244], [1.76049, 4.713265, 21.096888], [4.463768, 4.491548, 3.927256], [4.557844, 4.448119, 12.17311], [4.647177, 4.379632, 20.403702], [5.797054, -0.217442, 6.223389], [5.780595, 0.05269, 14.529531], [2.962143, 3.120992, 6.215626], [3.19197, 3.105765, 14.529531], [3.519863, 2.756859, 22.748329], [-0.05725, 0.014107, -0.084867], [0.0, 0.0, 8.302589], [0.003315, 0.002882, 16.610245], [3.0, 3.0, 8.302589], [2.993004, 3.00727, 16.608461], [0.001387, 0.057544, 4.179307], [0.0, 0.0, 12.453884], [-0.032157, 0.066797, 20.793673], [3.065044, 2.993665, 4.117308], [3.0, 3.0, 12.453884], [3.050899, 3.080085, 20.761638], [2.973972, -0.02829, 2.132962], [2.99175, 0.026986, 10.378236], [2.992647, 0.036456, 18.67563], [6.086451, 3.348897, 2.180291], [5.860704, 3.324822, 10.378236], [5.89985, 3.334842, 18.601707], [3.027663, 6.026409, 6.234442], [3.00825, 5.973014, 14.529531], [0.41987, 3.155772, 6.189346], [0.139296, 2.675178, 14.529531], [0.097326, 2.976811, 22.772641], [1.236758, 1.813142, 24.362849], [1.162047, 1.843733, 32.881351], [1.167306, 1.842713, 41.383898], [4.246275, 1.202764, 25.434711], [4.162047, 1.156267, 34.044541], [4.185797, 1.176175, 42.562973], [4.19783, 1.016103, 0.120162], [2.066731, 5.017158, 24.499774], [1.837953, 4.843733, 32.881351], [1.835406, 4.839963, 41.379478], [4.843032, 4.204846, 25.571731], [4.837953, 4.156267, 34.044541], [4.823525, 4.177716, 42.567848], [4.99023, 4.115048, 0.179132], [0.805255, 0.354126, 27.060977], [0.774697, 0.35111, 35.589111], [0.805782, 0.358595, 44.095485], [2.231081, 3.353577, 27.062276], [2.225303, 3.35111, 35.589111], [2.216105, 3.355944, 44.089128], [1.191379, 1.827018, 29.791414], [1.162047, 1.843733, 38.296871], [1.206606, 1.810421, 46.859447], [4.214421, 1.192293, 28.545851], [4.162047, 1.156267, 37.133682], [4.206832, 1.164377, 45.628903], [1.83246, 4.824378, 29.808001], [1.837953, 4.843733, 38.296871], [1.856797, 4.828584, 46.824247], [4.852708, 4.15855, 28.621707], [4.837953, 4.156267, 37.133682], [4.846447, 4.16848, 45.647848], [5.392653, 5.953884, 22.75589], [5.22787, 5.654479, 31.325803], [5.225303, 5.64889, 39.841442], [5.345818, 5.690203, 48.37775], [3.781993, 2.643252, 31.326888], [3.774697, 2.64889, 39.841442], [3.765926, 2.683248, 48.295996], [0.079201, -0.052368, 24.94387], [0.0, 0.0, 33.462946], [0.01175, 0.002622, 41.968796], [3.015893, 3.037845, 24.954767], [3.0, 3.0, 33.462946], [2.99691, 3.002362, 41.968405], [3.083444, 3.000095, -0.055352], [0.01705, -0.005166, 29.191414], [0.0, 0.0, 37.715276], [0.046105, -0.005809, 46.211489], [3.0119, 3.00685, 29.190324], [3.0, 3.0, 37.715276], [2.998662, 2.991906, 46.208244], [3.120106, 5.750985, 26.995142], [3.077594, 5.731623, 35.589111], [3.112548, 5.729454, 44.099392], [5.91951, 2.711674, 27.072613], [5.922406, 2.731623, 35.589111], [5.910683, 2.730877, 44.092422], [2.986354, 0.299906, 22.826751], [2.918655, 0.267313, 31.334834], [2.922406, 0.268377, 39.841442], [2.932474, 0.261309, 48.384361], [0.087242, 3.268085, 31.319544], [0.077594, 3.268377, 39.841442], [0.082859, 3.248267, 48.402243]]}}, "run_times": ["r²SCAN relaxation of a strained layer in the DFT code, 4 runs (20 atoms): 37 to 108 s each on 16 vCPUs (AMD EPYC, Intel Xeon).", "r²SCAN bands and permittivity of a strained layer in the DFT code, 2 runs (20 atoms): 165 to 337 s each on 16 vCPUs (AMD EPYC, Intel Xeon).", "r²SCAN, HSE06, dielectric-dependent hybrid and spin–orbit levels of a strained layer in the DFT code, 2 runs (20 atoms): 204 to 410 s each on 16 vCPUs (AMD EPYC, Intel Xeon).", "r²SCAN relaxation of the superlattice (120 atoms): 492 s on 16 vCPUs (Intel Xeon)."]}